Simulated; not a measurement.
{"formula": "Cs3LiTi7O16", "space_group": "P1", "property": "point defect", "of": {"defect": "Ti vacancy", "site": ["Ti", "1a", 0.2035, 0.0981, 0.6194]}, "method": {"name": "HSE06 supercell at one k-point, with the atoms held where r²SCAN left them after a search in PBEsol, and corrected for its size", "program": "VASP 6.6.1, with our DFT code for the band gap and the permittivities, and pydefect 0.10.1 for the correction"}, "notes": ["At a charge of −2 or above, the vacancy's holes can bond the anions around it in many ways. So further starting structures brought those anions together, or moved one towards the empty site. The most promising new structures, if any, were also relaxed in r²SCAN, and count where it finds them clearly lower. A still lower one isn't ruled out.", "Only the nearest neighbours are listed, so longer bonds may be left out.", "The remaining notes are on the crystal's structure and ground state.", "In a wide-gap oxide of Ti, V, Nb, Ta, Mo or W, the gap in r²SCAN is typically 0 to 15% below the measured edge of absorption, by our tests."], "caution": "Some of these results are doubtful; see the notes after them.", "values": {"host_band_gap_eV": 4.56, "stable_charges": null, "transition_levels": [{"charges": "+3/+1", "above_valence_band_eV": null, "below_conduction_band_eV": null}, {"charges": "+1/0", "above_valence_band_eV": 1.4, "below_conduction_band_eV": 3.16}, {"charges": "0/-1", "above_valence_band_eV": 1.45, "below_conduction_band_eV": 3.1}, {"charges": "-1/-4", "above_valence_band_eV": null, "below_conduction_band_eV": null}]}, "structure": {"cell": {"a": 7.06, "b": 7.089, "c": 8.819, "alpha": 103.73, "beta": 89.93, "gamma": 114.7}, "sites": [["Cs", "1a", 0, 0, 0], ["Cs", "1a", 0.311, 0.6888, 1.0077], ["Cs", "1a", 0.6946, 0.318, 1.0157], ["Li", "1a", 0.0445, 0.6405, 0.3747], ["Ti", "1a", -0.0431, 0.3567, 0.6179], ["Ti", "1a", 0.2035, 0.0981, 0.6194], ["Ti", "1a", 0.285, 0.3971, 0.3735], ["Ti", "1a", 0.449, 0.8498, 0.6183], ["Ti", "1a", 0.5464, 0.145, 0.3906], ["Ti", "1a", 0.7107, 0.6037, 0.6191], ["Ti", "1a", 0.803, 0.8811, 0.3741], ["O", "1a", 0.0545, 0.1639, 0.4429], ["O", "1a", 0.1521, 0.4391, 0.2325], ["O", "1a", 0.0967, 0.272, 0.752], ["O", "1a", 0.2063, 0.5736, 0.5653], ["O", "1a", 0.3134, 0.9241, 0.4522], ["O", "1a", 0.3347, 1.0096, 0.7559], ["O", "1a", 0.3989, 0.2137, 0.2563], ["O", "1a", 0.4502, 0.3349, 0.5756], ["O", "1a", 0.5532, 0.6628, 0.4389], ["O", "1a", 0.6023, 0.7772, 0.7509], ["O", "1a", 0.6567, 0.9834, 0.2566], ["O", "1a", 0.6967, 0.0887, 0.5751], ["O", "1a", 0.7976, 0.4111, 0.4523], ["O", "1a", 0.8911, 0.7357, 0.233], ["O", "1a", 0.8667, 0.5418, 0.7556], ["O", "1a", 0.9388, 0.8413, 0.565]], "relaxed_in": "r²SCAN", "starting_structure": "a guess, made by putting other elements into another crystal's structure, and relaxing or resizing it with learned potentials"}, "ground_state": {"method": "r²SCAN", "program": "our DFT code", "energy_above_hull_meV_per_atom": 0, "magnetic_order": "none"}, "notes_on_the_results": {"notes": ["Charges from +4 to −4 were calculated, in a supercell of 81 atoms whose images lie 10.3 Å apart. There, at one mean-value k-point, away from Γ, VASP relaxed 93 defect structures with PBEsol, and then, with r²SCAN, the best at each charge that the defect held. A relaxation stops, often at its first step in the second functional, once it is predicted to gain under 4 meV more in the first or 8 meV in the second, and that gain is counted. One that runs out of steps may have up to 50 meV left. The size correction (after Kumagai and Oba) uses a static permittivity of 9 to 55 by axis. Of three sites it is on the one that is lowest at a charge of −4, by 0.80 and 2.68 eV in PBEsol. Its other charges were started only there, and on another site its levels may differ. Of the seven sites that Ti has, only three were calculated.", "VASP then ran HSE06 on ten of the defect's structures and on the perfect cell, with the atoms held. Those are the states that were stable in r²SCAN or might become so, and the hybrid hasn't tested any other charge. The valence-band top is the perfect cell's highest level, moved by r²SCAN's step from its k-point to the true top, and the gap of 4.6 eV is HSE06's by our DFT code.", "The study in r²SCAN has these doubts. The closed shell at a charge of +2 came out unstable beside a stable open one, from whose structure it wasn't started. So a lower form or spin of it may have been missed, and its energy and levels aren't settled. The closed shell at a charge of −2 came out unstable beside a stable open one, from whose structure it wasn't started. So a lower form or spin of it may have been missed, and its energy and levels aren't settled. With the Fermi level at the conduction-band bottom, Li on Ti's site and a distant vacancy of Li together cost 0.6 eV less, so there this vacancy may turn into such a pair. The hybrid ran only on its structures, so a level beside a charge of +2 and −2 isn't settled here either.", "As the Fermi level rises through the gap, the defect's charge seems to go from +3 to +1, then 0, then −1, then −4. (+3/+1) isn't settled, and came out 1.14 eV above the valence-band top and 3.42 eV below the conduction-band bottom. It takes more than one electron at once (negative U), and there the charge +2 lies 0.29 eV higher. (+1/0) lies 1.40 eV above the valence-band top and 3.16 eV below the conduction-band bottom. (0/−1) lies 1.45 eV above the valence-band top and 3.10 eV below the conduction-band bottom. (−1/−4) isn't settled, and came out 1.91 eV above the valence-band top and 2.65 eV below the conduction-band bottom. It takes more than one electron at once (negative U), and there the charge −2 lies 0.43 eV higher and −3 lies 0.40 eV higher.", "Counting from the valence-band top, the study from r²SCAN's energies, in the same gap, has (+4/+3) at 0.04 eV; (+3/+1) at 0.93 eV; (+1/0) at 1.35 eV; (0/−1) at 1.41 eV; (−1/−4) at 1.81 eV. Not all of that study's levels are settled.", "At a charge of −4, its 6 nearest O (at first 1.88 to 2.12 Å away) move by 0.1 to 0.6 Å outwards. At a charge of −1, with one unpaired electron and 92% of the atoms' spin on two O, one O atom nearby moves 3.0 Å, into the empty site, and then has 1 O at 1.33 Å. At a charge of 0, one O atom nearby moves 1.8 Å, into the empty site, and then has 2 O at 1.47 Å. At a charge of +1, with one unpaired electron and 92% of the atoms' spin on three O, one O atom nearby moves 1.8 Å, into the empty site, and then has 2 O at 1.36 Å. At a charge of +3, with one unpaired electron and 84% of the atoms' spin on two O, one O atom nearby moves 1.8 Å, into the empty site, and then has 2 O at 1.32 to 1.40 Å, and 5 atoms have between them formed 3 O–O bonds of 1.32 to 1.53 Å.", "At a charge of +2, HSE06 leaves a force of 1.5 eV/Å, net of any in the perfect cell, on an atom of a localised state that misses being stable by 0.29 eV, so that state might gain up to some tenths of an eV by relaxing.", "The charge 0 is stable by only 0.03 eV, which is within this method's error, so it may not be stable at all. In such a compound of Ti, HSE06's gap may be too wide as well as too narrow, and the levels' depths err with it.", "The remaining notes are on the crystal's structure and ground state.", "The crystal's relaxation moved far from the starting structure."], "on_the_method": {"known_error": "This sort of defect wasn't checked systematically, but donors' levels deeper than 0.1 eV were 0.3 eV from measured ones on average, and anion vacancies' 0.5 eV."}}, "run_times": {"this_property": ["Our DFT code, r²SCAN single point (27 atoms, 24 k-points): 28 s on 4 vCPUs (Intel Xeon).", "Our DFT code, HSE06 single point with band energies (27 atoms, 18 k-points, bands at 4 k-points): 3.1 min on 16 vCPUs (Intel Xeon).", "Our DFT code, r²SCAN single point with band energies (27 atoms, 48 k-points, bands at 4 k-points): 10 s on 16 vCPUs (AMD EPYC).", "Our DFT code, r²SCAN DFPT Γ-point phonons, permittivity and Born charges with their ground state (27 atoms, 24 k-points, further k-points of its own for the field's response): 76 s on 16 vCPUs (AMD EPYC).", "pydefect, finite-size charge corrections, 106 runs: 2 to 8 s each on 4 vCPUs, summing to 5.4 min.", "Its runs, timed or not, include those on the perfect crystal, and the semilocal search for the defect's structures."]}}